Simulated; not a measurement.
{"property": "how strain changes a hop's barrier", "host": "wurtzite BeO", "formula": "BeO", "defect": "an interstitial N", "symbol": "N_i", "method": "Plane-wave PAW DFT, in a supercell of 224 sites with one k-point away from Γ, Gaussian smearing of 0.01 eV and no symmetry, at 0 K and without vibrations, dispersion or spin–orbit coupling. The starts are the lowest form and the highest saddle of the lowest path for long-range travel that a search with elastic bands had found in r²SCAN, without strain and with an older build. r²SCAN relaxed the atoms to 0.005 eV/Å without strain, and to 0.01 at each strain of the series. The saddle, to twice those forces, came from a minimum-mode search that tested its curvature and order once but not its ends, and was mostly followed by relaxations across that mode and our own Newton steps along it. HSE06 and PBEsol each moved the atoms again, without strain. Each method has its own lattice and elastic constants, and its cutoff's middle is 570 eV in r²SCAN, 510 eV in HSE06 and 510 eV in PBEsol. Each relaxed cell was searched for lower electronic states. A strained one starts from the unstrained structure and magnetic order, so another form may come lower under strain. Dipoles come from the stress less the perfect supercell's, averaged over the defect's own symmetry. Charged formation energies have Kumagai and Oba's correction, with r²SCAN's static permittivity and its slope in the strain. Their dipoles take the band edge's own slope, in place of the program's estimated offset. A barrier is a plain difference of energies.", "known_error": "This kind missed its check against measurements. The main methods missed five measured migration volumes, all small, by 93% of their mean size on average. Only one was in a host with a gap, germanium, where r²SCAN has the right sign but over twice the size. No saddle's anisotropy was checked. A migration volume can depend on the supercell's size, mostly in oxides and Ge. In r²SCAN a larger supercell changed 13 of 77 migration volumes by over 10% and 0.5 Å³, with a median of 19% among those. Ten of them were among the 32 in oxides, and two among the five in Ge.", "definitions": "Strain and stress are positive in tension. The conventional cell's a lies along x and its b in the plane of x and y, and tensors are listed as xx, yy, zz, yz, xz and xy. The elastic dipole is minus the formation energy's slope in the strain, with the atoms' chemical potentials fixed. The relaxation volume is that energy's slope in the pressure, where 1 Å³ is 6.24 meV/GPa. It's the crystal's change of volume at a fixed number of sites. An atom's listed neighbours are only its nearest, and may leave out bonds that are over about a tenth longer. A charged defect's values depend on where its electrons go, and have the Fermi level tied to the valence band's top unless they name the conduction band. Where a strain splits either edge, dipoles and slopes take its mean. The barrier is the saddle's energy over the lowest form's, which needn't lie beside it, and leaves out the defect's formation. The migration dipole is the saddle's less the mean over the lowest form's orientations, and a positive migration volume means that pressure raises the barrier. Under biaxial strain the crystal is a film on the named plane with a free face, and under uniaxial stress a bar along the named direction with free sides, both by linear elasticity. Slopes are for the printed orientation under each equivalent plane or direction. The series takes at each sign the one that lowers the energy most, as if the defect could turn, and does so for the form and the saddle separately, so it gives the easiest copy of this hop, which needn't be enough for long-range travel. The barrier's slopes hold only while a strain splits the lowest form's orientations by less than kT.", "notes": ["In its lowest form the added N has taken a site of O, and the lattice nearby has made room for the O that it ousted.", "This charge needn't be the stable one at a given Fermi level.", "At a biaxial strain of -2% in r²SCAN, the lowest form may have changed its form, as an atom moved 0.33 Å and its energy is 18 meV higher than the stresses account for."], "host_crystal": {"space_group": "P6_3mc", "a_b_c_Å": {"r²SCAN": [2.691, 2.691, 4.371], "HSE06": [2.684, 2.684, 4.357], "PBEsol": [2.692, 2.692, 4.371]}, "volume_per_atom_Å3": {"r²SCAN": 6.85, "HSE06": 6.8, "PBEsol": 6.86}, "bulk_modulus_GPa": {"r²SCAN": 225, "HSE06": 228, "PBEsol": 217}, "elastic_constants_in_r²SCAN_GPa": {"C11": 462, "C12": 125, "C13": 87, "C33": 501, "C44": 149, "C66": 168}, "band_gap_eV": {"r²SCAN": 8.56, "HSE06": 9.65, "PBEsol": 7.52}, "gap_under_pressure_meV_per_GPa": {"r²SCAN": 49.3, "HSE06": 50.0, "PBEsol": 48.1}}, "lowest_form": {"charge": -3, "net_spin_μB": 0, "structure_in_r²SCAN": {"point_group_within_0.1_Å": "1", "in_words": "One N has 5 Be at 1.64 to 1.81 Å, and lies 0.16 Å from a site of O, which in the perfect crystal has 4 neighbours at a mean 1.65 Å. One Be lies between the sites, with 3 O at 1.53 to 1.67 Å and 1 N at 1.81 Å. One O lies between the sites, with 4 Be at 1.53 to 1.67 Å. A site of Be, which in the perfect crystal has 4 neighbours at a mean 1.65 Å, is empty, with 1 O at 1.70 Å, 1 O at 1.97 Å and 1 O at 2.30 Å from its middle. A site of O, which in the perfect crystal has 4 neighbours at a mean 1.65 Å, is empty, with 1 Be at 1.46 Å and 2 Be at 1.73 to 1.78 Å from its middle. In all, the count of empty sites is 2, and that of guests and atoms off their own sites 4. The host's other largest moves are O by 0.65 Å, Be by 0.57 Å, Be by 0.56 Å and Be by 0.43 Å.", "nearest_atoms_Å": ["O -1.19 -0.97 -0.18", "N 0.66 0.28 -1.82", "Be 0.77 0.43 -0.02", "O -0.27 0.51 1.09", "Be -1.85 0.20 0.66", "Be -0.75 -0.60 -1.58", "Be -0.76 -2.18 0.63", "Be -0.54 -0.33 2.41", "Be -0.55 2.06 0.87", "Be 2.05 -0.53 -1.50", "O 2.09 -0.51 0.18", "Be 0.70 1.92 -1.56", "O 0.84 2.10 0.01", "Be 0.67 0.27 -3.51", "O 0.81 0.27 3.03", "Be 0.68 0.23 4.68"]}, "Bader_charges_and_volumes_in_r²SCAN": "N -2.53 e and 14.8 Å³; Be +1.75 e and 1.4 Å³; O -1.75 e and 10.4 Å³; the perfect host's Be +1.76 e and 1.4 Å³; the perfect host's O -1.76 e and 12.3 Å³", "elastic_dipole_eV": {"r²SCAN": [37.8, 39.0, 24.1, 0.4, 1.9, 4.1], "HSE06": [38.0, 39.2, 25.1, 0.3, 1.9, 4.1], "PBEsol": [36.7, 37.3, 20.4, 0.3, 1.4, 3.5]}, "relaxation_volume_Å3": {"r²SCAN": 24.0, "HSE06": 24.0, "PBEsol": 23.2}, "relaxation_volume_with_the_Fermi_level_at_the_conduction_band_Å3": {"r²SCAN": 0.3, "HSE06": 0.0, "PBEsol": 0.1}}, "saddle": {"charge": -3, "net_spin_μB": 0, "structure_in_r²SCAN": {"point_group_within_0.1_Å": "1", "in_words": "One N lies between the sites, with 4 Be at 1.45 to 1.60 Å. One Be has 1 N at 1.45 Å and 2 O at 1.56 to 1.59 Å, and lies 0.52 Å from a site of Be, which in the perfect crystal has 4 neighbours at a mean 1.65 Å. One O lies between the sites, with 4 Be at 1.53 to 1.63 Å. A site of O, which in the perfect crystal has 4 neighbours at a mean 1.65 Å, is empty, with 1 Be at 1.40 Å, 2 Be at 1.66 to 1.77 Å and 1 Be at 2.06 Å from its middle. A site of O, which in the perfect crystal has 4 neighbours at a mean 1.65 Å, is empty, with 1 Be at 1.40 Å and 3 Be at 1.68 to 1.90 Å from its middle. In all, the count of empty sites is 2, and that of guests and atoms off their own sites 4. The host's other largest moves are Be by 0.69 Å, Be by 0.50 Å, Be by 0.38 Å and O by 0.37 Å.", "nearest_atoms_Å": ["O 1.53 0.65 -1.44", "Be -0.91 -0.53 -0.80", "N -0.20 0.47 -0.03", "O -0.61 -0.53 1.97", "Be 0.73 1.68 -0.51", "Be 0.58 0.36 1.31", "Be 0.90 0.40 -2.76", "Be -0.59 -2.05 1.91", "Be 2.22 -0.35 -0.50", "O -0.64 -2.06 -1.02", "Be -1.91 0.35 1.86", "O -2.22 0.30 -1.16", "Be -1.40 1.49 -0.26", "Be -0.54 -0.43 3.58"]}, "Bader_charges_and_volumes_in_r²SCAN": "N -2.47 e and 12.9 Å³; Be +1.72 e and 1.4 Å³; O -1.77 e and 11.4 Å³", "elastic_dipole_eV": {"r²SCAN": [44.1, 37.8, 34.8, 1.0, 2.6, 3.6], "HSE06": [44.3, 38.2, 35.4, 0.9, 2.8, 3.6], "PBEsol": [42.0, 37.3, 29.6, 1.0, 3.1, 3.6]}, "relaxation_volume_Å3": {"r²SCAN": 27.7, "HSE06": 27.7, "PBEsol": 26.8}, "relaxation_volume_with_the_Fermi_level_at_the_conduction_band_Å3": {"r²SCAN": 4.0, "HSE06": 3.6, "PBEsol": 3.7}}, "hop": {"largest_moves_between_its_ends": "N by (0.9, 0.0, -0.5) Å, O by (0.8, 0.4, -0.5) Å and Be by (0.5, 0.1, -0.7) Å", "barrier_eV": {"r²SCAN": 2.92, "HSE06": 2.93, "PBEsol": 2.77}, "migration_dipole_eV": {"r²SCAN": [5.7, -0.6, 10.6, 1.0, 2.6, 3.6], "HSE06": [5.7, -0.4, 10.2, 0.9, 2.8, 3.6], "PBEsol": [5.0, 0.2, 9.2, 1.0, 3.1, 3.6]}, "migration_volume_Å3": {"r²SCAN": 3.7, "HSE06": 3.6, "PBEsol": 3.5}, "slopes_of_the_barrier": {"meV_per_%_of_biaxial_strain": {"(0 0 1)": {"r²SCAN": -14, "HSE06": -16, "PBEsol": -17}}, "meV_per_%_of_strain_under_uniaxial_stress": {"[1 0 0]": {"r²SCAN": -44, "HSE06": -44, "PBEsol": -36}, "[1 1 0]": {"r²SCAN": -24, "HSE06": -26, "PBEsol": -31}, "[0 1 0]": {"r²SCAN": 53, "HSE06": 52, "PBEsol": 48}}}, "classical_rates_with_an_assumed_prefactor_of_1e13_per_s": {"at_400_°C": {"log10_of_hops_per_s": {"r²SCAN": -8.8, "HSE06": -8.9, "PBEsol": -7.7}, "factor_at_1_GPa_of_pressure": {"r²SCAN": 0.67, "HSE06": 0.68, "PBEsol": 0.68}, "range_of_the_methods_in_decades": 1.2}}}, "agreement_of_the_methods": "Each of the defect's volumes and slopes has 3 methods. Of the 8 that aren't close to zero, they agree on every sign, and their range is a median 9% of the largest size.", "series_in_r²SCAN": {"hydrostatic_pressure": {"volume_change_%": [-1.5, 0.0, 1.5], "pressure_GPa": [3.47, 0.0, -3.27], "lowest_form": {"mean_distance_from_N_to_its_5_nearest_Be_Å": [1.687, 1.696, 1.704]}, "saddle": {"mean_distance_from_N_to_its_4_nearest_Be_Å": [1.546, 1.548, 1.549]}, "barrier_eV": [2.993, 2.915, 2.836]}, "biaxial_strain_on_(0 0 1)": {"strain_%": [-2.0, -1.0, 0.0, 1.0, 2.0], "stress_GPa": [-12.19, -5.82, 0.0, 5.32, 10.16], "volume_change_per_unit_strain": 1.65, "lowest_form": {"mean_distance_from_N_to_its_5_nearest_Be_Å": [1.69, 1.688, 1.696, 1.703, 1.711]}, "saddle": {"mean_distance_from_N_to_its_4_nearest_Be_Å": [1.542, 1.545, 1.548, 1.553, 1.557]}, "barrier_eV": [2.944, 2.926, 2.915, 2.901, 2.878]}, "uniaxial_stress_along_[1 0 0]_unless_another_is_named": {"strain_%": [-1.0, 0.0, 1.0], "stress_GPa": [-4.33, 0.0, 4.08], "volume_change_per_unit_strain": 0.62, "lowest_form": {"direction": ["[0 1 0]", null, "[1 1 0]"], "mean_distance_from_N_to_its_5_nearest_Be_Å": [1.693, 1.696, 1.699]}, "saddle": {"direction": ["[0 1 0]", null, "[1 0 0]"], "mean_distance_from_N_to_its_4_nearest_Be_Å": [1.547, 1.548, 1.549]}, "barrier_eV": [2.9, 2.915, 2.92]}}, "run_times": ["r²SCAN relaxation and search for lower states of the perfect supercell, in the DFT code (224 atoms): 176 s on 8 vCPUs (AMD EPYC).", "r²SCAN relaxation and search for lower states, in the DFT code (225 atoms): 191 s on 8 vCPUs (AMD EPYC 9755).", "r²SCAN relaxations and searches for lower states under strain of the perfect supercell, in the DFT code, 5 runs (224 atoms): 192 to 613 s each on 8 vCPUs (AMD EPYC).", "r²SCAN relaxations and searches for lower states under strain, in the DFT code (225 atoms): 1,234 s on 8 vCPUs (AMD EPYC 9755).", "r²SCAN saddle search and search for lower states, in the DFT code (225 atoms): 906 s on 8 vCPUs (AMD EPYC 9755).", "r²SCAN saddle searches and searches for lower states under strain, in the DFT code (225 atoms): 2,732 s on 8 vCPUs (AMD EPYC 9755).", "HSE06 relaxation and search for lower states of the perfect supercell, in the DFT code (224 atoms): 24 s on one H200.", "HSE06 relaxation and search for lower states, in the DFT code (225 atoms): 25 s on one H100.", "HSE06 saddle search and search for lower states, in the DFT code (225 atoms): 28 s on one H100.", "PBEsol relaxation and search for lower states of the perfect supercell, in the DFT code (224 atoms): 72 s on 8 vCPUs (AMD EPYC).", "PBEsol relaxation and search for lower states, in the DFT code (225 atoms): 109 s on 8 vCPUs (AMD EPYC 9755).", "PBEsol saddle search and search for lower states, in the DFT code (225 atoms): 89 s on 8 vCPUs (AMD EPYC 9755)."]}